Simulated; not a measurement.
{"formula": "CaZn2N2", "space_group": "P-3m1", "property": "an insulator's quasiparticle gap, as photoemission measures it", "method": {"name": "G₀W₀, starting from the crystal as relaxed in r²SCAN", "program": "dft", "settings": {"start": "HSE06"}, "as_run": ["G₀W₀ from HSE06, by the DFT code, on the structure that r²SCAN relaxed in the DFT code, with the screening's full dependence on frequency and without spin–orbit coupling or phonons. G₀W₀'s gap includes the effect of the self-energy's off-diagonal terms."], "by_quantity": ["band gap, least direct gap: G₀W₀ from HSE06"], "in_general": "One step of many-body perturbation theory corrects a starting functional's band edges for screened exchange and correlation. Excitons, phonons and spin–orbit coupling, which usually lower absorption edges, are left out. Started from r²SCAN it averaged 0.1 eV above 24 simple solids' measured gaps, and started from HSE06 0.3, scattering by 0.2. Those tests extrapolated the basis, where this calculation takes the DFT code's correction for it, and their errors needn't hold where compact d or f levels form a band edge. None of these tests had the self-energy's off-diagonal terms. The DFT code calculates the quasiparticle levels. Our own scripts extrapolate them in k-points, apply the DFT code's correction for the incomplete basis and the effect of its off-diagonal terms, interpolate the corrections onto the crystal's denser bands, and for heavy atoms may estimate spin–orbit coupling from its effect in r²SCAN."}, "caution": "Some of these results are doubtful; see the notes after them.", "values": {"band_gap_by_G₀W₀_from_HSE06_in_eV": 2.41, "least_direct_gap_by_G₀W₀_from_HSE06_in_eV": 2.41, "excess_of_the_least_direct_gap_over_the_band_gap_by_G₀W₀_from_HSE06_in_eV": 0}, "structure": {"cell": {"a": 3.44, "c": 5.977}, "sites": [["Ca", "1a", 0, 0, 0], ["Zn", "2d", "1/3", "2/3", 0.3617], ["N", "2d", "1/3", "2/3", 0.7387]], "relaxed_in": "r²SCAN", "starting_structure": "a calculated one from the Materials Project"}, "notes_on_the_results": {"notes": ["G₀W₀ from HSE06, by the DFT code, on the structure that r²SCAN relaxed in the DFT code, with the screening's full dependence on frequency and without spin–orbit coupling or phonons. G₀W₀'s gap includes the effect of the self-energy's off-diagonal terms.", "Band gap by G₀W₀: 2.41 eV, direct, at Γ.", "In HSE06, G₀W₀'s two edge states lie 1.89 eV apart. With bare exact exchange in place of HSE06's exchange and correlation they would lie 8.5 eV apart, so screening and the bands' mixing together take back 6.1 eV. The quasiparticles' weights Z are 0.78 at the top and 0.82 at the bottom.", "Convergence: 288 k-points, with the screening and the empty bands cut off at 100 eV, give an unconverged 2.07 eV between the two states that form the edges once the basis is corrected, but before the bands mix. Extrapolating the mesh, from 144 and 288 points, changes that by 0.00 eV. The DFT code's own correction for the incomplete basis, taken from two further runs on that finer mesh, one without it and one with it and with the program's own choice of bands and screening cutoff, changes it by +0.35 eV. The self-energy's off-diagonal terms, which let the bands mix, are from one more run on that mesh, and change the gap by 0.00 eV. The numerical error is about ±0.25 eV, mostly from the basis. That error's share from the basis isn't measured for this crystal, but is taken as 40% of the correction, and at least 0.25 eV. That of the mixing isn't estimated, and is left out.", "Where HSE06 mixes Zn's filled 3d levels into the valence top, the off-diagonal terms can undo part of that and raise the top, though no second code has checked by how much. The weights Z, the gaps between the same states and any remark on the bands' order are for the states before they mix. The compact d levels of Zn converge very slowly with the basis in GW, so where they form a band edge, the gap rests on the DFT code's correction for that basis, and may be off by a few tenths of an eV. But its accuracy isn't established for Zn, where the error may be larger. Spin–orbit coupling changes r²SCAN's gap by under 0.02 eV.", "The self-energy's off-diagonal terms, which G₀W₀ usually leaves out, are included here. They change its band gap by 0.00 eV, and that figure may be off by an amount that isn't measured for this crystal."], "on_the_method": {"caveats": ["Where HSE06 mixes Zn's filled 3d levels into the valence top, the off-diagonal terms can undo part of that and raise the top, though no second code has checked by how much. The weights Z, the gaps between the same states and any remark on the bands' order are for the states before they mix. The compact d levels of Zn converge very slowly with the basis in GW, so where they form a band edge, the gap rests on the DFT code's correction for that basis, and may be off by a few tenths of an eV. But its accuracy isn't established for Zn, where the error may be larger.", "The self-energy's off-diagonal terms, which G₀W₀ usually leaves out, are included here. They change its band gap by 0.00 eV, and that figure may be off by an amount that isn't measured for this crystal.", "The numerical error is about ±0.25 eV, mostly from the basis. That error's share from the basis isn't measured for this crystal, but is taken as 40% of the correction, and at least 0.25 eV. That of the mixing isn't estimated, and is left out."], "uncertainty_of_the_calculation": {"band gap": "0.25 eV"}}}, "run_times": {"this_calculation": ["G₀W₀@HSE06 quasiparticle energies with their ground state (5 atoms, 144 k-points, 161 bands, 100 eV screening cutoff): 19 s on 4 vCPUs (AMD EPYC).", "G₀W₀@HSE06 quasiparticle energies with their ground state (5 atoms, 288 k-points, 161 bands, 100 eV screening cutoff): 14 s on 16 vCPUs (AMD EPYC).", "G₀W₀@HSE06 quasiparticle energies without the basis correction, with their ground state (5 atoms, 288 k-points, 161 bands, 100 eV screening cutoff): 3.4 min on 4 vCPUs (Intel Xeon).", "G₀W₀@HSE06 quasiparticle energies with the basis correction, with their ground state (5 atoms, 288 k-points, 115 bands, 100 eV screening cutoff): 64 s on 4 vCPUs (Intel Xeon).", "G₀W₀@HSE06 quasiparticle energies with the basis correction and off-diagonal terms, with their ground state (5 atoms, 288 k-points, 115 bands, 100 eV screening cutoff): 2.4 min on 4 vCPUs (Intel Xeon).", "r²SCAN single point with band energies (5 atoms, 196 k-points, bands at 51 k-points): 3 s on 4 vCPUs (AMD EPYC).", "r²SCAN+SOC single point with band energies (5 atoms, 196 k-points, with a search for the band edges over many further k-points): 4 s on 16 vCPUs (AMD EPYC).", "Together these used 34 vCPU-minutes."]}}